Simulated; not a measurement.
{"material": "amorphous Ge₂₈Ag₉Te₆₃", "family": "selector and phase-change alloys", "design": {"base": "Te", "second": "Ge", "second_percent": 28, "third": "Ag", "third_percent": 9, "fourth": null, "fourth_percent": 0}, "nominal_atomic_percent": {"Ag": 9.0, "Ge": 28.0, "Te": 63.0}, "method": "The learned potential PET-MAD-S 1.6 cooled 6 melts of about 100 atoms (starting temperature 900 to 1000 K) at 7.3 to 8.1 K/ps, under 1 GPa and with its pressure corrected to DFT's, to 45% of their starting temperature, and then to 300 K in a few ps. r²SCAN+rVV10 then relaxed each glass's atoms and volume at 0 K. The melts were cooled under a load, which was chosen to bring six trial glasses near their measured densities. So fast a quench leaves more disorder than a real glass has, and the composition may really crystallise or unmix. VASP then calculated the cells in r²SCAN+rVV10 at one k-point, without spin. A cell counts as relaxed if no force is over 0.15 eV/Å. A learned potential proposes how the ions follow a strain or a field, and directions in which it slides are pinned. That can leave one cell's modulus a fifth too high. The moduli are Voigt's averages, an upper bound. Neighbours are counted within 0.4 Å of the sum of their covalent radii but not across four-membered rings, and their means are over the atoms. The mean bond length averages each kind of bond's median. The formation energy is from the elements' crystals and molecules, whose runs had their own cutoff and k-meshes, with no correction. The electrons' responses are plain r²SCAN's. The spectrum is of independent electrons on a finer mesh, with the empty bands raised by HSE06's shift. Tauc's line is fitted where α is 100,000 to 400,000 per cm. The index is at 1550 nm, from that spectrum alone. The index leaves out the defects' absorption, below the Tauc gap or under 0.25 eV in r²SCAN. A nearly gapless cell's index can be a fifth from the others'.", "check_against_measurements": {"summary": "Against measurements on chalcogenide films and glasses, this method's mean error, and its root-mean-square error in a change, were: density 3% low and 4% (32 cases, and 1 with no value); Young's modulus 14% low and 20% (32 cases); index 7% high and 11% (18 cases); dielectric constant κ 4% high and 24% (8 cases, and 2 with no value); Tauc gap 22% low and 29% (27 cases). Over amorphous materials of all sorts, they were 1% high and 2% for 50 bond lengths, and 1% high and 13% for 53 coordination numbers. Between like materials the Tauc gap did no better than predicting no change. There were too few cases to judge dielectric constant κ. No formation energy or thermal conductivity was compared.", "properties": {"density": {"bar": "met", "least_change_taken_as_resolved": "10%"}, "Young's modulus": {"bar": "missed, with an error in a change of 20%, against a bar of 13% and 44% for predicting no change", "least_change_taken_as_resolved": "22%"}, "refractive index": {"bar": "missed, with an error in a change of 11%, against a bar of 3.5% and 22% for predicting no change", "least_change_taken_as_resolved": "13%"}, "mean bond length": {"bar": "missed, with an error in a change of 2.7% among films, against a bar of 2% and 22% for predicting no change", "least_change_taken_as_resolved": "4%"}, "mean coordination number": {"bar": "missed, with an error in a change of 13% (15% among films), against a bar of 10% and 69% for predicting no change", "least_change_taken_as_resolved": "17%"}}, "failed": {"Tauc gap, between like materials": "an error in a change of 29%, against a bar of 9% and 24% for predicting no change"}}, "density_g_per_cm3": {"mean": 5.874, "standard_error": 0.039, "cells": 6}, "youngs_modulus_gpa": {"mean": 27.41, "standard_error": 1.561, "cells": 6}, "refractive_index": {"mean": 4.831, "standard_error": 0.079, "cells": 4}, "mean_coordination": {"mean": 3.19, "standard_error": 0.035, "cells": 6}, "mean_bond_length_angstrom": {"mean": 2.777, "standard_error": 0.01, "cells": 6}, "formation_energy_ev_per_atom": {"mean": 0.062, "standard_error": 0.001, "cells": 6}, "reuss_lower_bound_on_youngs_modulus_gpa": 25.076, "neighbours": {"Ag": {"Ag": {"number": 0.296, "median_distance_angstrom": 2.916}, "Ge": {"number": 0.315, "median_distance_angstrom": 2.741}, "Te": {"number": 3.944, "median_distance_angstrom": 2.847}}, "Ge": {"Ag": {"number": 0.101, "median_distance_angstrom": 2.741}, "Ge": {"number": 0.262, "median_distance_angstrom": 2.57}, "Te": {"number": 3.208, "median_distance_angstrom": 2.724}}, "Te": {"Ag": {"number": 0.563, "median_distance_angstrom": 2.847}, "Ge": {"number": 1.426, "median_distance_angstrom": 2.724}, "Te": {"number": 0.836, "median_distance_angstrom": 2.888}}}, "notes_on_the_results": {"remarks": ["Cell 1 gave no response to a field. Its gap in r²SCAN is under 0.25 eV, which is too narrow for a finite field.", "Cell 2 gave no response to a field. Its gap in r²SCAN is under 0.25 eV, which is too narrow for a finite field.", "Cell 3 gave no response to a field. Its gap in r²SCAN is under 0.25 eV, which is too narrow for a finite field.", "Cell 4 gave no response to a field. Its gap in r²SCAN is under 0.25 eV, which is too narrow for a finite field.", "HSE06's highest filled and lowest empty levels at Γ, which may be a defect's, lie 0.43, 0.31, 0.55, 0.24 eV apart in the cells. It puts the six levels on each side of the gap 0.25 eV further apart, on average, than r²SCAN does.", "No Tauc gap is given, since the fitted line ends below the cells' lowest transitions.", "The cells' own indices are 5.023, 4.724, 4.925, 4.766, and those cells' mean density is 5.845 g/cm³.", "These cells' mean spectrum absorbs at the index's wavelength (α is about 100,000 cm⁻¹), so that figure is the real part."]}, "run_times": ["melt and quench on the learned potential PET-MAD-S 1.6 (with VASP's single points, to correct its pressure), 6 runs (98 to 102 atoms): 4,287 to 7,262 s each on 4 vCPUs (AMD EPYC).", "r²SCAN+rVV10 relaxation in VASP, 6 runs (98 to 102 atoms): 695 to 1,710 s each on 16 vCPUs (AMD EPYC, Intel Xeon).", "a step, with no result, 4 runs: 97 to 104 s each on 16 vCPUs (AMD EPYC).", "r²SCAN+rVV10 elastic constants in VASP, 6 runs (98 to 102 atoms): 717 to 1,674 s each on 16 vCPUs (AMD EPYC, Intel Xeon).", "HSE06 levels in VASP, 4 runs (98 to 102 atoms): 174 to 277 s each on 16 vCPUs (AMD EPYC, Intel Xeon).", "r²SCAN optical spectrum in VASP, 4 runs (98 to 102 atoms): 501 to 633 s each on 16 vCPUs (AMD EPYC, Intel Xeon)."]}